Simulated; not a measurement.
{"formula": "Tm4O4(BO3)Cl", "space_group": "P2_1/c", "property": "point defect", "of": {"defect": "interstitial O"}, "method": {"name": "HSE06 supercell at one k-point, with the atoms held where r²SCAN left them after a search in PBEsol, and corrected for its size", "program": "VASP 6.6.1, with our DFT code for the band gap and the permittivities, and pydefect 0.10.1 for the correction"}, "notes": ["Charges from +2 to −2 were calculated, in a supercell of 104 atoms whose images lie 11.5 Å apart. There, at one mean-value k-point, away from Γ, VASP relaxed 16 defect structures with PBEsol, and then, with r²SCAN, the best at each charge that the defect held. A relaxation stops, often at its first step in the second functional, once it is predicted to gain under 4 meV more in the first or 8 meV in the second, and that gain is counted. One that runs out of steps may have up to 50 meV left. The size correction (after Kumagai and Oba) uses a static permittivity of 9.2 to 12.7 by axis.", "Each charge's spin was chosen at a k-point that splits degenerate levels, and in PBEsol unless another came close there, so a higher one may be the true one. Only its likeliest places were calculated, so a lower one may have been missed. Only the nearest neighbours are listed, so longer bonds may be left out.", "The remaining notes are on the crystal's structure and ground state.", "Tm is calculated as trivalent, with its 4f electrons held in the core, so their moment and levels are left out. Its PAW file is pslibrary's, regenerated with an added f projector that was set by agreement with VASP.", "Tm's empty 4f level may really lie below the conduction band, and narrow the gap.", "The gap in r²SCAN is usually too narrow, unless a real 4f level lies inside it."], "caution": "Some of these results are doubtful; see the notes after them.", "structure": {"cell": {"a": 8.403, "b": 7.875, "c": 11.953, "beta": 118.92}, "sites": [["Tm", "4e", 0.0677, 0.1403, 0.4184], ["Tm", "4e", 0.0722, 0.6169, 0.4067], ["Tm", "4e", 0.295, 0.1239, 0.7768], ["Tm", "4e", 0.3178, 0.6147, 0.7778], ["B", "4e", 0.3701, 0.1317, 0.0859], ["O", "4e", 0.04, 0.1226, 0.5971], ["O", "4e", 0.0765, 0.6205, 0.5928], ["O", "4e", 0.1809, 0.1176, 0.2825], ["O", "4e", 0.1874, 0.6374, 0.2716], ["O", "4e", 0.2705, 0.1091, 0.9559], ["O", "4e", 0.3869, 0.2072, 0.6334], ["O", "4e", 0.4415, 0.5022, 0.6674], ["Cl", "4e", 0.3802, 0.6552, 0.0293]], "relaxed_in": "r²SCAN", "starting_structure": "a calculated one from the Materials Project"}, "values": {"host_band_gap_eV": 6.53, "stable_charges": [1, 0, -2], "further_charges_may_be_stable": true, "transition_levels": [{"charges": "+1/0", "above_valence_band_eV": 0.16, "below_conduction_band_eV": 6.38}, {"charges": "0/-2", "above_valence_band_eV": 2.63, "below_conduction_band_eV": 3.9}]}, "ground_state": {"method": "r²SCAN", "program": "our DFT code", "energy_above_hull_meV_per_atom": 2, "magnetic_order_without_4f_moments": "none"}, "notes_on_the_results": {"notes": ["VASP then ran HSE06 on four of the defect's structures and on the perfect cell, with the atoms held. Those are the states that were stable in r²SCAN or might become so, and the hybrid hasn't tested any other charge. The valence-band top is the perfect cell's highest level, moved by r²SCAN's step from its k-point to the true top, and the gap of 6.5 eV is HSE06's by our DFT code. The 4f electrons of Tm are held in the core, so any band edge, level or trapping that they would bring is left out.", "As the Fermi level rises through the gap, the defect's charge goes from +1 to 0, then −2. (+1/0) lies 0.16 eV above the valence-band top and 6.38 eV below the conduction-band bottom. (0/−2) lies 2.63 eV above the valence-band top and 3.90 eV below the conduction-band bottom. It takes more than one electron at once, but there the charge −1 lies 0.00 eV higher, so near that a negative U isn't shown.", "Counting from the valence-band top, the study from r²SCAN's energies, in the same gap, has (+1/0) at 0.40 eV; (0/−1) at 2.40 eV; (−1/−2) at 2.70 eV.", "At a charge of −2, it has 6 Tm at 2.31 to 2.46 Å and 7 O at 2.38 to 2.67 Å. At a charge of 0, it has 1 O at 1.47 Å. At a charge of +1, with one unpaired electron and 64% of the atoms' spin on two O, it has 1 O at 1.40 Å.", "At a charge of +1, HSE06 leaves a force of 1.8 eV/Å, net of any in the perfect cell, on an atom, so that state might gain up to some tenths of an eV by relaxing.", "In the study in r²SCAN, the last hole at a charge of +1 is bound hardly more deeply, if at all, than one that traps itself in the perfect crystal, which gains 0.88 eV with its self-interaction avoided. So it may belong or pass to the host, and that charge may not be stable. HSE06 often makes so wide a gap too narrow, by a few tenths of an eV or, in the widest, by over 2 eV, so levels may lie further from one edge or both than is given, and one just inside the true gap may be missed."], "on_the_method": {"known_error": "This sort of defect wasn't checked systematically, but donors' levels deeper than 0.1 eV were 0.3 eV from measured ones on average, and anion vacancies' 0.5 eV."}}, "run_times": {"this_property": ["Our DFT code, r²SCAN single point (52 atoms, 18 k-points): 16 s on 16 vCPUs (AMD EPYC).", "Our DFT code, HSE06 single point with band energies (52 atoms, 12 k-points, bands at 1 k-point): 3.5 min on 32 vCPUs (AMD EPYC).", "Our DFT code, r²SCAN single point with band energies (52 atoms, 30 k-points, bands at 4 k-points): 17 s on 16 vCPUs (AMD EPYC).", "Our DFT code, r²SCAN DFPT Γ-point phonons, permittivity and Born charges with their ground state (52 atoms, 18 k-points, 32-point k-mesh for the field's response in a reduced basis): 62 min on 16 vCPUs (AMD EPYC).", "pydefect, finite-size charge corrections, 19 runs: 2 to 3 s each on 4 vCPUs, summing to 45 s.", "Its runs, timed or not, include those on the perfect crystal, and the semilocal search for the defect's structures."]}}